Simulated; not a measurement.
{"formula": "GdP5", "space_group": "P2_1/m", "property": "magnetic ground state among collinear orders", "method": {"name": "r²SCAN", "program": "dft", "known_error": "On compounds whose moments are Gd's in our tests, it told rightly whether a magnet has a net moment or is an antiferromagnet in 74 of 88, and gave a net moment to 14 of the 68 antiferromagnets. Its competing phases and elements may have used one too. Put on one zero, their energies agreed within 0.13 meV per atom in nine of ten, but about one magnetic run in fifty ended in another state."}, "notes": ["The moments are spins alone, and a site's is that within a sphere whose radius is about 0.4 of its atom's shortest bond."], "caution": "Some of these results are doubtful; see the notes after them.", "values": {"magnetic_order": "antiferromagnetic", "kind_of_order_is_decided_in_this_method": true, "net_moment_μB_per_formula_unit": 0.0, "site_moments_μB": {"Gd": [7.04, -7.04]}, "list_of_orders": [{"order": "the ground state's order (spins opposed in all of the Gd–Gd pairs at 4.99 Å, none at 5.01 Å and none at 5.39 Å)", "energy_meV_per_magnetic_atom": -2.3}, {"order": "spins opposed in all of the Gd–Gd pairs at 4.99 Å, none at 5.01 Å and all at 5.39 Å", "energy_meV_per_magnetic_atom": -1.9}, {"order": "spins opposed in all of the Gd–Gd pairs at 4.99 Å, half at 5.01 Å and all at 5.39 Å", "energy_meV_per_magnetic_atom": -1.8}, {"order": "spins opposed in none of the Gd–Gd pairs at 4.99 Å, all at 5.01 Å and none at 5.39 Å", "energy_meV_per_magnetic_atom": -1.7}, {"order": "parallel spins", "energy_meV_per_magnetic_atom": 0}]}, "structure": {"cell": {"a": 4.987, "b": 9.468, "c": 5.395, "beta": 102.36}, "sites": [["Gd", "2e", 0.0059, 0.25, 0.3493], ["P", "2e", 0.2844, 0.25, 0.898], ["P", "4f", 0.2897, 0.5298, 0.4025], ["P", "4f", 0.3844, 0.5914, 0.0454]], "relaxed_in": "r²SCAN", "starting_structure": "a measured one from the Crystallography Open Database"}, "ground_state": {"method": "r²SCAN", "program": "dft", "energy_above_hull_meV_per_atom": 0}, "notes_on_the_results": {"notes": ["By their coarse meshes of k-points, the list's energies can be several meV off.", "Spins are opposed in all of the Gd–Gd pairs at 4.99 Å and in none at 5.01 Å. The spins form alternating (100) layers, 4.9 Å apart.", "This is the lowest state found from 12 collinear starts. The list's distances and energies, per Gd, are from rougher runs with fewer k-points, on the structure relaxed from parallel spins. With the full k-points, and relaxed only where that promised a gain, this state lies 2.3 meV per Gd below parallel spins. Relaxing this order promised next to no gain, so its structure is the one to which the parallel start relaxed. The list leaves out further states, from −1.6 up.", "In r²SCAN, a gap as narrow as this crystal's is often half the real one, or less."]}}